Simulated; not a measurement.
{"formula": "Lu2Te3", "space_group": "Fddd", "property": "band gap", "method": {"name": "HSE06, without phonons or spin–orbit coupling, but for the values that name the coupling", "program": "dft", "known_error": "In our tests on 150 semiconductors to which it gave 1 to 4 eV, HSE06 missed the measured gap by 0.3 eV on average, and was up to about 1 eV too narrow in ionic ones."}, "notes": ["The change that spin–orbit coupling makes to the gap is from HSE06 made self-consistent with it.", "In our tests on 16 gaps under 4 eV, HSE06 with the coupling was 0.2 eV narrower than measured on average, and it can be 1 eV narrower in an ionic crystal.", "The remaining notes are on the crystal's structure and ground state.", "The ground state's band edges weren't searched for again with spin–orbit coupling, so its gap with that may be too wide. The ground state's two gaps alone don't show whether spin–orbit coupling has inverted the bands."], "structure": {"origin_choice": 2, "cell": {"a": 8.504, "b": 12.015, "c": 25.457}, "sites": [["Lu", "16g", 0.125, 0.125, 0.0424], ["Lu", "16g", 0.125, 0.125, 0.3751], ["Te", "16e", 0.3784, 0.125, 0.125], ["Te", "32h", 0.1247, 0.3754, 0.2082]], "relaxed_in": "r²SCAN+rVV10", "starting_structure": "a calculated one from the Materials Project"}, "values": {"band_gap_eV": 1.1, "gap_type": "direct", "valence_top_at": "Γ", "conduction_bottom_at": "Γ", "least_direct_gap_eV": 1.1, "band_gap_with_spin_orbit_eV": 0.74, "least_direct_gap_with_spin_orbit_eV": 0.74}, "ground_state": {"method": "r²SCAN+rVV10", "program": "dft", "energy_above_hull_meV_per_atom": 0, "band_gap_eV": 0.78, "band_gap_with_spin_orbit_eV": 0.46, "magnetic_order": "none"}, "run_times": {"this_property": ["HSE06 single point with band energies, 2 runs (20 atoms): 33 s (15 k-points, bands at 4 k-points) and 49 s (32 k-points, bands at 1 k-point) on 32 vCPUs (AMD EPYC).", "HSE06 single point with band energies (20 atoms, 9 k-points, bands at 4 k-points): 45 s on 16 vCPUs (AMD EPYC).", "HSE06+SOC single point (20 atoms, 15 k-points): 3.2 min on 32 vCPUs (AMD EPYC).", "Together these used 2.7 vCPU-hours."]}}